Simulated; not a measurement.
{"formula": "Fe3Ni12Pt", "space_group": "P4/mmm", "property": "orbital make-up of the electronic states", "method": {"name": "r²SCAN, with Löwdin's projections of the states", "program": "our DFT code", "known_error": "In our tests on 61 crystals, our DFT code and VASP agreed within 0.05 eV on a centre and 1 point on a share nine times in ten, but another choice of orbitals often changes a share by 10 to 60% of itself, and typically moves a centre by 0.1 eV, or by 0.3 for an early metal's d and 0.7 for a metal's p."}, "notes": ["Our DFT code projects the states on free atoms' orbitals, made orthogonal by Löwdin's method, and our own script averages over energy, so counts and shares are approximate.", "A shell's centre is the mean energy of the middle 80% of its filled states, over all its element's atoms, and its marks are the means around their 10% and 90% points. Its count includes its share of the bonds, so a formally empty shell has one too.", "Energies are from the Fermi level, and states are counted down to −12 eV. A shell may have gaps between its marks, so its centre is a mean and needn't be a level. Weight in a distant band can pull a mark far out, and the centre too.", "Densities of states are of both spins, and are converged to about 5%, except beside narrow peaks and in dips. Those at the Fermi level are averaged over about 0.1 eV, so beside a steep edge they take in its tail.", "The rest of the states lies in shells that aren't named, such as most elements' outer s, or in no orbital, as between the atoms. Most metals' empty p shells aren't projected on, so their neighbours' counts and shares take in part of that weight.", "These states are calculated without spin–orbit coupling, which would split Pt 5d.", "The remaining notes are on the crystal's structure and ground state.", "r²SCAN puts the magnetic metals Cr, Fe and Co too low in energy beside many of their compounds, so one that has been made can seem unstable, most of all where that element is among its competing phases.", "r²SCAN can give a metal moments that are too large, or that the real one lacks, and can choose the wrong order."], "values": {"filled_shells": {"Fe 3d": {"electrons_per_atom": 6.6, "centre_eV": -3.73, "lower_mark_eV": -5.5, "upper_mark_eV": -1.4}, "Ni 3d": {"electrons_per_atom": 8.8, "centre_eV": -2.41, "lower_mark_eV": -4.4, "upper_mark_eV": -0.9}, "Pt 5d": {"electrons_per_atom": 9.1, "centre_eV": -3.91, "lower_mark_eV": -5.9, "upper_mark_eV": -0.9}}, "states_at_the_fermi_level_per_eV_per_atom": 0.74, "mean_states_per_eV_per_atom_in_ranges_from_the_fermi_level": {"−1.5 to 0 eV": 1.33, "−0.3 to 0 eV": 0.74, "0 to 0.3 eV": 0.83, "0 to 1.5 eV": 0.89}, "shares_at_the_fermi_level_percent": {"Ni 3d": 74, "Fe 3d": 7, "Pt 5d": 7, "the rest": 12}, "states_at_the_fermi_level_per_eV_per_atom_of_its_element": {"Fe 3d": 0.29, "Ni 3d": 0.73, "Pt 5d": 0.8}}, "structure": {"cell": {"a": 3.55, "c": 14.113}, "sites": [["Fe", "1a", 0, 0, 0], ["Fe", "2g", 0, 0, 0.2469], ["Ni", "1c", 0.5, 0.5, 0], ["Ni", "1d", 0.5, 0.5, 0.5], ["Ni", "2h", 0.5, 0.5, 0.2458], ["Ni", "4i", 0, 0.5, 0.1229], ["Ni", "4i", 0, 0.5, 0.3679], ["Pt", "1b", 0, 0, 0.5]], "relaxed_in": "r²SCAN", "starting_structure": "a calculated one from the Alexandria database"}, "ground_state": {"method": "r²SCAN", "program": "our DFT code", "energy_above_hull_meV_per_atom": 17, "magnetic_order": "ferromagnetic"}, "notes_on_the_results": {"notes": ["Within 1.5 eV of the Fermi level the density of states, per eV and atom and averaged over about 0.1 eV, is highest (3.14) at the lower end of that range. Within 1.5 eV of the Fermi level it is lowest (0.48) at the upper end of that range."]}, "run_times": {"this_property": ["Our DFT code, r²SCAN single point with density of states (16 atoms, 300 k-points, 1,805-point k-mesh for the density of states, spin-polarised): 2.1 min on 16 vCPUs (Intel Xeon)."]}}